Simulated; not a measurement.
{"material": "amorphous SiO₂/largely crystalline HfO₂ with an oxide layer of 50% Ta and 50% W, at 3.6×10¹⁴ cations/cm²", "family": "thinner and thicker dipole layers between amorphous silica and largely crystalline hafnia", "design": {"dopant": "W", "codopant": "Ta", "share": 50, "cations": 4}, "added_cations_1e14_per_cm2": {"Ta": 1.81, "W": 1.81}, "method": "Learned potentials made this structure. NEP89 quenched the two films, and PET-MAD relaxed them, and then, with every mass set to 25 u, melted the middle of the stack at 5000 K, held it at 3200 K for 4.5 ps, cooled it to 1400 K in 9 ps and then to 100 K, and relaxed it. r²SCAN at 500 eV (PAW, Γ point, dipole correction) then relaxed it for up to 12 steps, towards 0.12 eV/Å. Atoms tagged 0 stayed where the potentials put them, and those tagged 2 moved as one body. The undoped stacks' and crystalline oxides' values were calculated beforehand in the DFT code, with the same PAW files. A threshold shift is the vacuum step of a blank, which is the same stack with a layer of HfO₂, less this stack's. The blank's layer has as many cations as this one. What HSE06 adds to the blank is taken from a blank with eight. No cell was tested for whether bonds still join the silica to the hafnia.", "check_against_measurements": "At this dose the method failed its check. With La, Al and Y, mean shifts from the blank were 0.165 V off, where predicting no shift gives 0.166, though the three came out in the measured order. From the stack with no layer, which wasn't the check's zero, they were 0.05 V off. The measured values were interpolated or scaled from other doses, and the other elements and quantities are unchecked at this one. Measured with Ta alone, in other stacks: about +0.1 V from a cap of unknown dose (Sato et al., VLSI Symposium 2008). No measured shift was compared for W.", "limits": "There is no silicon channel, gate metal or fixed charge, and the layer was put at the interface by hand. The potentials have no explicit long-range electrostatics. PET-MAD's energies favour large dipoles more than r²SCAN's do, so it probably exaggerates differences between layers. The slab's free faces can set its gap. The melt's height is fixed by an assumed volume for each oxide, which the added thickness mostly repeats.", "note": "This is one small glass. Its step scatters from glass to glass by 0.6 to 1.2 V, depending on the layer, so only the mean of many is a prediction. A state's shares are as the DFT code divides it among the atoms, and another division would give other shares.", "zero_of_the_shifts": "The blank only adds HfO₂ to HfO₂, which should shift nothing, yet its vacuum step lies 0.21 ± 0.05 V from that of the stack with no layer, for an unknown cause. So the zero of these shifts is unsure by about that much, and those from the blank were mostly more negative than the measured ones. This layer's mean shift is negative from the blank and positive from the stack with no layer, so the calculation doesn't show which way it moves a threshold.", "threshold_shift_of_all_cells_V": {"mean": -0.165, "standard_error": 0.078, "cells": 126, "mean_from_the_stack_with_no_layer": 0.047}, "r2SCAN": {"vacuum_step_hafnia_less_silica_eV": -1.837, "slab_gap_eV": 3.789, "highest_filled_state_shares": {"Si": 0.02, "O": 0.96, "Hf": 0.02, "W": 0.0, "Ta": 0.0}, "lowest_empty_state_shares": {"Si": 0.0, "O": 0.39, "Hf": 0.08, "W": 0.5, "Ta": 0.03}, "threshold_shift_V": 0.684, "largest_force_left_eV_per_angstrom": 0.075, "dopants": {"Ta": {"effective_coordination_number": 5.34, "oxygen_bond_angstrom": 1.959, "share_of_its_oxygens_on_Si": 0.36, "share_of_its_oxygens_on_Hf": 0.36}, "W": {"effective_coordination_number": 4.54, "oxygen_bond_angstrom": 1.836, "share_of_its_oxygens_on_Si": 0.3, "share_of_its_oxygens_on_Hf": 0.5}}, "Si_O_Si_bridges": 44, "oxygens_on_one_Si": 8, "O_O_bonds": 0}, "structure_from_the_learned_potentials": {"cell_angstrom": [10.5, 10.5, 29.0], "elements": "Si O O O O Si O Si O O O O O O O O Si O O O O Si Si O Si Si Si Si O O O O O O O O O Si O O O Si Si O O O Si O Si Si Si Si O O Si O O O O O O O Si Si O O Si Si O Si O O Hf O O O Hf O O Hf O Hf Hf Hf O O O Hf Hf Hf O O O O O O O O O O O Hf O Hf Hf O O O Hf Hf O Hf O Hf O O O O O Hf Hf O O O O O Hf O O O O Hf Hf O Hf O O O O O O O Hf Hf O O O O O W O O Ta O O O W Ta O", "tags": "111110011001101000000000011101110111111111001001100110110110101100000001212111111121211212121212122122221121111111212222212221112212211122221222111111111111111", "positions_angstrom": [[1.433, 9.538, 11.74], [6.495, 4.623, 12.086], [7.772, 9.519, 12.743], [1.974, 8.035, 11.412], [3.994, 0.291, 10.481], [8.188, 0.898, 7.09], [1.486, 5.811, 5.441], [4.063, 1.533, 11.511], [0.3, 6.57, 12.6], [5.612, 6.841, 7.438], [10.018, 4.666, 8.7], [8.331, 3.477, 10.452], [9.512, 4.698, 13.838], [2.063, 1.444, 8.061], [8.876, 9.052, 10.448], [3.98, 1.221, 6.112], [5.26, 0.381, 6.683], [0.76, 6.857, 7.756], [5.217, 0.581, 8.284], [10.128, 4.132, 6.194], [8.543, 2.496, 7.417], [6.962, 6.324, 8.236], [1.515, 7.2, 6.35], [6.756, 0.891, 6.278], [4.861, 9.972, 9.392], [1.529, 6.478, 11.556], [9.431, 2.314, 10.813], [6.176, 1.711, 15.081], [9.312, 0.175, 6.116], [2.779, 2.579, 11.613], [8.575, 5.923, 11.622], [2.628, 5.411, 12.102], [3.102, 7.544, 6.564], [10.426, 9.694, 12.343], [5.354, 2.484, 11.288], [4.365, 0.88, 12.964], [6.249, 9.414, 10.02], [10.423, 3.351, 13.629], [1.451, 10.372, 10.33], [10.382, 1.774, 9.566], [6.76, 5.526, 9.649], [5.66, 3.38, 12.635], [1.259, 4.335, 6.155], [4.125, 8.691, 8.699], [1.306, 5.864, 10.074], [7.865, 5.227, 7.371], [2.407, 1.551, 6.431], [8.56, 7.27, 14.03], [9.298, 6.151, 13.079], [0.943, 5.465, 8.578], [9.067, 4.085, 7.45], [7.712, 9.15, 9.356], [7.012, 8.702, 16.507], [0.387, 9.993, 7.98], [8.949, 9.979, 11.755], [10.285, 2.862, 12.075], [1.448, 0.438, 5.735], [8.642, 1.013, 11.362], [4.244, 3.848, 13.31], [7.754, 7.709, 8.669], [1.531, 3.688, 13.717], [8.077, 10.421, 8.435], [7.572, 4.872, 10.908], [2.752, 3.89, 12.662], [0.643, 8.482, 5.798], [5.111, 9.277, 6.359], [0.287, 9.986, 6.357], [4.492, 8.036, 7.242], [2.027, 2.975, 5.697], [0.948, 0.635, 8.982], [1.867, 4.512, 7.658], [3.725, 4.147, 17.915], [8.572, 9.632, 22.02], [6.583, 4.63, 18.5], [4.691, 9.625, 23.506], [6.549, 0.741, 18.073], [10.22, 0.936, 19.338], [1.229, 4.382, 17.81], [5.64, 7.965, 14.523], [2.507, 5.895, 18.077], [6.667, 7.44, 18.768], [4.962, 8.066, 19.535], [0.737, 0.871, 23.117], [2.555, 9.589, 17.652], [7.457, 0.883, 21.737], [8.862, 5.989, 19.868], [9.222, 9.903, 15.136], [5.989, 0.878, 23.131], [7.981, 6.098, 17.993], [3.329, 6.116, 22.026], [3.588, 9.594, 19.843], [1.882, 9.618, 23.545], [6.064, 2.533, 19.648], [4.691, 6.12, 23.508], [3.881, 6.158, 19.686], [1.884, 6.116, 23.545], [6.711, 0.199, 14.856], [7.136, 6.132, 23.559], [1.886, 2.617, 23.544], [0.97, 6.086, 19.623], [4.741, 4.376, 21.543], [0.739, 7.869, 23.122], [4.737, 0.873, 21.545], [0.738, 4.368, 23.121], [2.316, 2.653, 18.285], [3.45, 0.94, 17.955], [4.694, 2.628, 23.5], [3.423, 9.543, 15.543], [7.466, 2.734, 18.128], [0.065, 7.958, 19.375], [0.714, 1.642, 17.518], [4.978, 0.798, 19.402], [3.858, 6.51, 16.485], [10.278, 4.38, 19.399], [9.984, 0.883, 21.533], [3.589, 2.59, 19.937], [9.989, 7.877, 21.538], [4.742, 7.868, 21.548], [9.942, 9.632, 23.491], [5.988, 4.378, 23.133], [8.574, 6.132, 22.026], [4.535, 8.642, 17.612], [7.459, 7.88, 21.74], [7.137, 2.629, 23.553], [7.134, 9.629, 23.55], [9.053, 0.58, 17.577], [4.939, 4.205, 19.488], [6.183, 9.647, 19.86], [2.21, 0.868, 21.729], [9.943, 6.126, 23.499], [8.842, 2.548, 19.763], [8.572, 2.632, 22.022], [3.327, 9.619, 22.028], [0.984, 9.835, 19.176], [7.603, 9.521, 18.314], [1.777, 7.752, 18.006], [9.986, 4.38, 21.537], [2.215, 7.867, 21.736], [7.459, 4.385, 21.742], [2.211, 4.368, 21.731], [0.933, 2.636, 19.778], [9.945, 2.628, 23.493], [5.99, 7.876, 23.135], [3.327, 2.62, 22.023], [0.998, 9.8, 16.406], [6.602, 6.16, 16.359], [2.307, 10.084, 12.996], [1.83, 1.275, 15.052], [9.212, 7.804, 17.936], [5.404, 7.466, 16.199], [4.543, 1.524, 15.337], [6.866, 2.571, 16.262], [10.39, 0.72, 15.974], [6.488, 2.581, 13.745], [9.997, 2.213, 14.738], [8.989, 4.305, 17.802], [3.253, 0.427, 14.448], [7.673, 9.044, 14.562], [8.976, 9.667, 19.865]]}, "structure_after_r2SCAN": {"cell_angstrom": [10.5, 10.5, 29.0], "elements": "Si O O O O Si O Si O O O O O O O O Si O O O O Si Si O Si Si Si Si O O O O O O O O O Si O O O Si Si O O O Si O Si Si Si Si O O Si O O O O O O O Si Si O O Si Si O Si O O Hf O O O Hf O O Hf O Hf Hf Hf O O O Hf Hf Hf O O O O O O O O O O O Hf O Hf Hf O O O Hf Hf O Hf O Hf O O O O O Hf Hf O O O O O Hf O O O O Hf Hf O Hf O O O O O O O Hf Hf O O O O O W O O Ta O O O W Ta O", "tags": "111110011001101000000000011101110111111111001001100110110110101100000001212111111121211212121212122122221121111111212222212221112212211122221222111111111111111", "positions_angstrom": [[1.544, 9.458, 11.672], [6.627, 4.576, 12.128], [7.912, 9.305, 12.658], [2.083, 7.953, 11.354], [3.995, 0.292, 10.459], [8.188, 0.898, 7.09], [1.486, 5.811, 5.441], [4.189, 1.505, 11.488], [0.503, 6.394, 12.608], [5.612, 6.841, 7.438], [10.018, 4.666, 8.7], [8.386, 3.393, 10.487], [9.676, 4.534, 13.865], [2.063, 1.444, 8.061], [8.968, 9.053, 10.358], [3.98, 1.221, 6.112], [5.26, 0.381, 6.683], [0.76, 6.857, 7.756], [5.217, 0.581, 8.284], [10.128, 4.132, 6.194], [8.543, 2.496, 7.417], [6.962, 6.324, 8.236], [1.515, 7.2, 6.35], [6.756, 0.891, 6.278], [4.861, 9.972, 9.392], [1.694, 6.383, 11.53], [9.495, 2.252, 10.86], [6.402, 1.473, 14.993], [9.312, 0.175, 6.116], [2.911, 2.524, 11.655], [8.754, 5.794, 11.614], [2.825, 5.335, 12.06], [3.102, 7.544, 6.564], [10.548, 9.575, 12.304], [5.474, 2.46, 11.268], [4.584, 0.753, 12.876], [6.263, 9.422, 10.019], [10.616, 3.207, 13.636], [1.497, 10.335, 10.295], [10.391, 1.748, 9.572], [6.848, 5.509, 9.672], [5.817, 3.301, 12.644], [1.259, 4.335, 6.155], [4.125, 8.691, 8.699], [1.398, 5.779, 10.065], [7.865, 5.227, 7.371], [2.407, 1.551, 6.431], [8.812, 7.1, 13.997], [9.504, 5.967, 13.058], [0.943, 5.465, 8.578], [9.067, 4.085, 7.45], [7.726, 9.151, 9.349], [7.371, 8.307, 16.359], [0.387, 9.993, 7.98], [9.071, 9.884, 11.719], [10.434, 2.784, 12.068], [1.448, 0.438, 5.735], [8.75, 0.942, 11.452], [4.408, 3.755, 13.349], [7.754, 7.709, 8.669], [1.701, 3.633, 13.733], [8.077, 10.421, 8.435], [7.67, 4.819, 10.911], [2.923, 3.838, 12.683], [0.643, 8.482, 5.798], [5.111, 9.277, 6.359], [0.287, 9.986, 6.357], [4.492, 8.036, 7.242], [2.027, 2.975, 5.697], [0.948, 0.635, 8.982], [1.867, 4.512, 7.658], [4.233, 3.632, 17.748], [9.159, 9.102, 21.841], [7.133, 4.14, 18.398], [5.278, 9.095, 23.328], [6.986, 0.208, 17.87], [10.75, 0.443, 19.197], [1.736, 3.861, 17.625], [5.971, 7.571, 14.405], [2.998, 5.378, 17.88], [7.126, 6.932, 18.531], [5.425, 7.544, 19.34], [1.324, 0.341, 22.938], [2.915, 9.077, 17.35], [8.044, 0.353, 21.558], [9.434, 5.518, 19.66], [9.453, 9.726, 15.036], [6.576, 0.348, 22.952], [8.469, 5.562, 17.782], [3.916, 5.586, 21.847], [4.114, 9.07, 19.714], [2.469, 9.088, 23.366], [6.587, 1.998, 19.453], [5.278, 5.59, 23.329], [4.393, 5.638, 19.502], [2.471, 5.586, 23.366], [6.885, -0.054, 14.768], [7.724, 5.602, 23.38], [2.473, 2.087, 23.365], [1.516, 5.574, 19.427], [5.328, 3.846, 21.364], [1.326, 7.339, 22.943], [5.324, 0.343, 21.366], [1.325, 3.838, 22.942], [2.844, 2.133, 18.107], [3.869, 0.364, 17.813], [5.281, 2.098, 23.321], [3.761, 9.27, 15.316], [7.992, 2.157, 17.972], [0.535, 7.414, 19.152], [1.159, 1.183, 17.415], [5.454, 0.265, 19.212], [4.347, 5.958, 16.271], [10.805, 3.858, 19.208], [10.571, 0.353, 21.354], [4.138, 2.056, 19.747], [10.576, 7.347, 21.359], [5.328, 7.338, 21.369], [10.528, 9.102, 23.312], [6.575, 3.848, 22.954], [9.162, 5.602, 21.847], [4.912, 8.102, 17.413], [8.046, 7.35, 21.562], [7.724, 2.099, 23.374], [7.721, 9.099, 23.371], [9.455, 0.268, 17.489], [5.47, 3.685, 19.302], [6.681, 9.113, 19.667], [2.798, 0.338, 21.55], [10.53, 5.596, 23.32], [9.394, 2.062, 19.637], [9.16, 2.102, 21.843], [3.914, 9.089, 21.849], [1.463, 9.302, 18.934], [8.078, 9.012, 18.168], [2.19, 7.219, 17.711], [10.573, 3.85, 21.358], [2.802, 7.337, 21.557], [8.046, 3.855, 21.563], [2.798, 3.838, 21.552], [1.496, 2.131, 19.632], [10.532, 2.098, 23.314], [6.577, 7.346, 22.956], [3.914, 2.09, 21.844], [1.309, 9.418, 16.162], [7.128, 5.696, 16.135], [2.47, 9.985, 12.903], [2.123, 1.089, 15.005], [9.662, 7.315, 17.728], [5.856, 6.954, 16.043], [4.772, 1.316, 15.28], [7.169, 2.228, 16.192], [10.757, 0.421, 15.838], [6.656, 2.422, 13.693], [10.278, 2.001, 14.702], [9.502, 3.778, 17.625], [3.515, 0.227, 14.334], [7.921, 8.825, 14.475], [9.499, 9.15, 19.684]]}, "run_times": ["melt and quench of 2 cells with the learned potential PET-MAD, 64 runs (159 atoms): 2,509 to 5,052 s each on 4 vCPUs (AMD EPYC, Intel Xeon).", "r²SCAN relaxation, 128 runs (159 atoms): 104 to 680 s each on 16 vCPUs (AMD EPYC, Intel Xeon).", "HSE06 single point, 4 runs (159 atoms): 399 to 726 s each on 16 vCPUs (AMD EPYC)."]}